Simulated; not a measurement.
{"formula": "Li2MnZrS4", "space_group": "P2/m", "property": "electric field gradients and quadrupole couplings", "method": {"name": "r²SCAN", "program": "dft", "known_error": "In our tests on 74 crystals, none a known magnet or with a U, 83 quadrupole couplings lay typically 10% from the measured ones, but small ones can be far off, and in four salts with nearly degenerate d orbitals Fe's Mössbauer splittings were mostly 1.6 to 3 times too large."}, "notes": ["The gradients are for atoms at rest. Vzz is the tensor's principal value of largest size. A coupling is the size of eQVzz/h, for the isotope's tabulated quadrupole moment Q (Stone, IAEA, INDC(NDS)-0833, 2021). A site's number counts its element's sites in the structure's order.", "The gradients are those of the magnetic state, whose order, uneven filling of the orbitals or slight distortion can give a site a gradient or an asymmetry that the structure's symmetry forbids. Where it makes a site's atoms differ, the largest is given. An NQR line leaves out the hyperfine field of that order, which would split it.", "The remaining notes are on the crystal's structure and ground state.", "r²SCAN can choose the wrong magnetic order, or give one to a crystal that really has none."], "caution": "The crystal's structure or ground state is in some doubt; see the notes after the results.", "structure": {"cell": {"a": 6.373, "b": 3.693, "c": 6.428, "beta": 109.22}, "sites": [["Li", "1a", 0, 0, 0], ["Li", "1e", 0.5, 0.5, 0], ["Mn", "1f", 0, 0.5, 0.5], ["Zr", "1g", 0.5, 0, 0.5], ["S", "2m", 0.2469, 0, 0.7356], ["S", "2n", 0.2586, 0.5, 0.2551]], "relaxed_in": "r²SCAN", "starting_structure": "a calculated one from the Alexandria database"}, "values": {"sites": {"Li1": {"Vzz_1e21_V_per_m2": -0.043, "asymmetry": 0.39, "isotope": "7Li", "quadrupole_coupling_size_MHz": 0.042, "highest_NQR_line_MHz": 0.021}, "Li2": {"Vzz_1e21_V_per_m2": 0.012, "asymmetry": 0.01, "isotope": "7Li", "quadrupole_coupling_size_MHz": 0.011, "highest_NQR_line_MHz": 0.006}, "Mn": {"Vzz_1e21_V_per_m2": 1.92, "asymmetry": 0.14, "Vzz_axis": "towards a neighbouring S", "isotope": "55Mn", "quadrupole_coupling_size_MHz": 15.3, "highest_NQR_line_MHz": 4.58}, "Zr": {"Vzz_1e21_V_per_m2": -4.39, "asymmetry": 0.08, "isotope": "91Zr", "quadrupole_coupling_size_MHz": 18.7, "highest_NQR_line_MHz": 5.59}, "S1": {"Vzz_1e21_V_per_m2": -1.12, "asymmetry": 0.18, "isotope": "33S", "quadrupole_coupling_size_MHz": 1.87, "highest_NQR_line_MHz": 0.941}, "S2": {"Vzz_1e21_V_per_m2": -1.06, "asymmetry": 0.42, "isotope": "33S", "quadrupole_coupling_size_MHz": 1.79, "highest_NQR_line_MHz": 0.918}}}, "ground_state": {"method": "r²SCAN", "program": "dft", "energy_above_hull_meV_per_atom": 30, "magnetic_order": "antiferromagnetic"}, "notes_on_the_results": {"notes": ["By Löwdin's projections, Mn's d orbitals hold 5.35 electrons, and dxy + dx²−y² − (dxz + dyz)/2 − dz² is +0.02, with z along the axis of Vzz. These counts move charge from anions to cations, so they compare only between sites with like neighbours, and to about 0.03 electron. A positive imbalance makes Vzz more positive, but uneven p orbitals, which aren't counted, often outweigh it.", "The remaining notes are on the crystal's structure and ground state.", "Calculated moments can open a gap as narrow as this crystal's in one that is really a metal, as r²SCAN's do in TaSe₂, though a real gap may also be wider."]}, "run_times": {"this_property": ["r²SCAN single point with electric field gradients (16 atoms, 300 k-points, spin-polarised): 12 s on 16 vCPUs (AMD EPYC).", "r²SCAN single point (16 atoms, 300 k-points, spin-polarised): 18 s on 16 vCPUs (AMD EPYC).", "Together these used 8.0 vCPU-minutes."]}}